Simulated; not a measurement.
{"formula": "CoCl2", "space_group": "R-3m", "property": "the gap and the moments in a hybrid functional", "method": {"name": "a hybrid functional, starting from the crystal as relaxed in r²SCAN+U+rVV10 (U = 2.3 eV on Co)", "program": "dft", "settings": {"hybrid": "PBE0"}, "run_in": "PBE0", "as_run": ["The DFT code calculated the crystal as relaxed in r²SCAN+U+rVV10, with no atom moved and in its magnetic order, in PBE0, which has 25% exact exchange at every range, with the rest of exchange and correlation from PBE."], "in_general": "Bands and any moments are made self-consistent in the hybrid from the ground state's magnetic order, with atoms held and without spin–orbit coupling. The less a crystal screens, the more exact exchange it needs. In our tests against 125 nonmagnetic solids' measured gaps, HSE06 was mostly nearer where PBE0 gave under 5 eV, which averaged 0.5 too wide. PBE0 was nearer above. Beyond 6.5 eV both fell short. The DFT code gives the levels and the moments, and our own scripts find the band edges among them."}, "values": {"band_gap_by_PBE0_in_eV": 5.0}, "structure": {"cell": {"a": 3.555, "c": 17.177}, "sites": [["Co", "3a", 0, 0, 0], ["Cl", "6c", 0, 0, 0.2559]], "relaxed_in": "r²SCAN+U+rVV10 (U = 2.3 eV on Co)", "starting_structure": "a measured one from the Crystallography Open Database"}, "notes_on_the_results": {"notes": ["The DFT code calculated the crystal as relaxed in r²SCAN+U+rVV10, with no atom moved and in its magnetic order, in PBE0, which has 25% exact exchange at every range, with the rest of exchange and correlation from PBE.", "Band gap (PBE0): 5.00 eV, indirect. The least direct gap is 5.02 eV. That is in the zone of the magnetic cell, which is twice as large as the crystal's primitive cell and folds its bands. r²SCAN+U+rVV10's own gap is 3.16 eV, and its least direct gap is 3.21 eV.", "Moments in PBE0: Co 2.68 (2.67 before) μB, with a net moment of 0.00 μB per formula unit."]}, "run_times": {"this_calculation": ["PBE0 single point with band energies (6 atoms, 49 k-points, bands at 4 k-points, spin-polarised): 44 s on 16 vCPUs (AMD EPYC)."]}}